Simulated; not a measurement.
{"formula": "C15H17F2NO2", "space_group": "P2_1", "property": "relaxed structure and formation energy", "method": {"name": "r²SCAN+rVV10", "program": "dft", "known_error": "On molecular and organic crystals with hydrogen in our tests, none with a Hubbard U, it put 14 formation energies 0.1 eV per atom below their measured enthalpies, and made volumes 5% too small, on average. Its competing phases and elements may have used any of our builds. Put on one zero, their energies agreed within 0.13 meV per atom in nine of ten, but about one magnetic run in fifty ended in another state."}, "notes": ["The hull is built from a list of measured and predicted phases of these elements, in the same method. Most of those were relaxed by a learned potential and then loosely by DFT, which in a few left the potential's cell as it was.", "The formation energy leaves out zero-point energy, which matters with so much hydrogen.", "The cohesive energy is relative to free atoms, and not to free molecules.", "An organic compound can lie far above the hull and still keep, since its bonds change only over high barriers.", "The groups are judged by their atoms' distances, and leave out bonds to metals.", "A label such as C1 counts that element's sites, in the structure's order.", "The formation energy is relative to graphite, H₂ molecules, O₂ molecules, N₂ molecules and F₂ molecules.", "Our list of phases has no other structure of this formula, so none was compared.", "In a crystal of molecules, the gap in r²SCAN+rVV10 was typically 35 to 45% narrower than by G₀W₀ in our tests."], "structure": {"cell": {"a": 7.509, "b": 7.497, "c": 11.363, "beta": 93.56}, "sites": [["C", "2a", 0.0175, -0.0132, 0.1323], ["C", "2a", 0.0372, 0.2973, 0.2063], ["C", "2a", 0.0953, 0.4406, 0.7863], ["C", "2a", 0.0997, 0.1627, 0.133], ["C", "2a", 0.1144, 0.4658, 0.2068], ["C", "2a", 0.1286, 0.7639, 0.7271], ["C", "2a", 0.1365, 0.5661, 0.6886], ["C", "2a", 0.239, 0.2001, 0.0606], ["C", "2a", 0.2524, 0.5, 0.1348], ["C", "2a", 0.2761, 0.4403, 0.5182], ["C", "2a", 0.2895, 0.8168, 0.8088], ["C", "2a", 0.3126, 0.3686, 0.0614], ["C", "2a", 0.3834, 0.9568, 0.364], ["C", "2a", 0.4465, 0.4448, 0.701], ["C", "2a", 0.4465, 0.4485, 0.4541], ["H", "2a", 0.0278, 0.5527, 0.6194], ["H", "2a", 0.0538, 0.8929, 0.0651], ["H", "2a", 0.0671, 0.5707, 0.2626], ["H", "2a", 0.1522, 0.3075, 0.7865], ["H", "2a", 0.1692, 0.505, 0.4647], ["H", "2a", 0.2241, 0.8506, 0.5806], ["H", "2a", 0.2358, 0.2996, 0.5299], ["H", "2a", 0.2801, 0.9589, 0.8284], ["H", "2a", 0.2953, 0.7418, 0.8914], ["H", "2a", 0.2901, 0.0988, 0.0037], ["H", "2a", 0.2751, 0.8856, 0.3158], ["H", "2a", 0.3445, 0.097, 0.374], ["H", "2a", 0.4125, 0.794, 0.7649], ["H", "2a", 0.418, 0.3024, 0.7162], ["H", "2a", 0.4336, 0.3698, 0.3733], ["H", "2a", 0.4671, 0.5082, 0.7871], ["H", "2a", 0.4756, 0.5874, 0.4328], ["O", "2a", 0.1199, 0.8744, 0.6257], ["O", "2a", 0.4057, 0.8743, 0.477], ["N", "2a", 0.3024, 0.5321, 0.6309], ["F", "2a", 0.3298, 0.6616, 0.1341], ["F", "2a", 0.4429, 0.4087, 0.9901]], "relaxed_in": "r²SCAN+rVV10", "before_relaxation": {"source": "a measured one from the Crystallography Open Database", "space_group": "P2_1", "cell": {"a": 7.552, "b": 7.845, "c": 11.576, "beta": 91.66}, "sites": [["C", "2a", 0.0274, 0, 0.1283], ["C", "2a", 0.038, 0.2959, 0.2035], ["C", "2a", 0.0835, 0.4513, 0.7907], ["C", "2a", 0.1049, 0.1711, 0.1291], ["C", "2a", 0.1116, 0.4587, 0.2062], ["C", "2a", 0.128, 0.7581, 0.7295], ["C", "2a", 0.1288, 0.5688, 0.6924], ["C", "2a", 0.245, 0.2126, 0.0578], ["C", "2a", 0.2512, 0.4955, 0.135], ["C", "2a", 0.2632, 0.4418, 0.5223], ["C", "2a", 0.2885, 0.8059, 0.8068], ["C", "2a", 0.3149, 0.374, 0.061], ["C", "2a", 0.398, 0.9511, 0.3705], ["C", "2a", 0.4333, 0.4415, 0.6978], ["C", "2a", 0.433, 0.4476, 0.4557], ["H", "2a", 0.0303, 0.5564, 0.6335], ["H", "2a", 0.0567, 0.9223, 0.0688], ["H", "2a", 0.0668, 0.5434, 0.2562], ["H", "2a", 0.1349, 0.3409, 0.7948], ["H", "2a", 0.1662, 0.4976, 0.4771], ["H", "2a", 0.2137, 0.8439, 0.5906], ["H", "2a", 0.229, 0.322, 0.5364], ["H", "2a", 0.2837, 0.9276, 0.8253], ["H", "2a", 0.2868, 0.7392, 0.8783], ["H", "2a", 0.2916, 0.1294, 0.0074], ["H", "2a", 0.3004, 0.8939, 0.3266], ["H", "2a", 0.3645, 0.072, 0.3813], ["H", "2a", 0.3976, 0.7814, 0.7661], ["H", "2a", 0.3999, 0.321, 0.7101], ["H", "2a", 0.4147, 0.387, 0.3813], ["H", "2a", 0.4521, 0.4962, 0.7743], ["H", "2a", 0.4625, 0.5677, 0.4384], ["O", "2a", 0.1233, 0.8625, 0.6293], ["O", "2a", 0.4223, 0.8711, 0.4808], ["N", "2a", 0.2921, 0.5301, 0.632], ["F", "2a", 0.3257, 0.6526, 0.1368], ["F", "2a", 0.4485, 0.4169, 0.9912]]}}, "values": {"formation_energy_eV_per_atom": -0.245, "energy_above_hull_meV_per_atom": 253, "cohesive_energy_eV_per_atom": 4.78, "band_gap_eV": 2.79, "gap_is_direct": true, "least_direct_gap_eV": 2.79, "density_g_per_cm3": 1.46, "volume_Å3_per_atom": 8.63, "magnetic_order": "none", "covalent_groups_of_non_metals_per_formula_unit": {"C15H17F2NO2": 1}, "dimensions_of_bonding": 0, "is_polar": true, "nearest_neighbours_Å": {"H–O": 0.98, "C–H": 1.08, "C–C": 1.34, "C–F": 1.34, "C–O": 1.42, "C–N": 1.46}, "neighbours": {"C1, C5 and C8": "1 H at 1.08 to 1.09 Å and 2 C at 1.34 to 1.46 Å (C–C–C 120 to 121°)", "C2 and C4": "3 C at 1.39 to 1.52 Å", "C3": "1 H at 1.09 Å and 2 C at 1.34 and 1.50 Å (C–C–C 121°)", "C6": "1 O at 1.42 Å and 3 C (1 at 1.52, 1 at 1.53 and 1 at 1.55 Å)", "C7": "1 H at 1.10 Å, 1 N at 1.47 Å and 2 C at 1.50 and 1.55 Å", "C9 and C12": "1 F at 1.34 Å and 2 C at 1.38 Å", "C10 and C14": "2 H at 1.09 to 1.11 Å (107° apart), 1 N at 1.46 Å and 1 C at 1.51 to 1.52 Å (N–C–C 109°)", "C11": "3 H at 1.09 Å and 1 C at 1.53 Å", "C13 and C15": "2 H at 1.09 to 1.10 Å (109 to 110° apart), 1 O at 1.43 Å and 1 C at 1.51 to 1.52 Å (O–C–C 111 to 112°)", "H1, H2, H3, H4, H5, H7, H8, H9, H10, H11, H12, H13, H14, H15, H16 and H17": "1 C at 1.08 to 1.11 Å", "H6": "1 O at 0.98 Å, facing 1 O at 1.86 Å (O–H···O 163°)", "O1": "1 H at 0.98 Å and 1 C at 1.42 Å", "O2": "2 C at 1.43 Å (112° apart)", "N": "3 C (2 at 1.46 and 1 at 1.47 Å)", "F1 and F2": "1 C at 1.34 Å"}, "lowest_mixture_of_other_formulas": [{"formula": "C", "share_of_atoms": 0.351}, {"formula": "CH4", "space_group": "I-43m", "share_of_atoms": 0.27, "formation_energy_eV_per_atom": -0.258, "structure_is_from": "the Materials Project"}, {"formula": "NH4HF2", "space_group": "Pmna", "share_of_atoms": 0.216, "formation_energy_eV_per_atom": -1.183, "structure_is_from": "the Materials Project"}, {"formula": "H2O", "space_group": "R-3", "share_of_atoms": 0.162, "formation_energy_eV_per_atom": -1.067, "structure_is_from": "the Materials Project"}], "energy_above_that_mixture_meV_per_atom": 253}, "measured": ["Measured at 200 K: a = 7.552 Å, b = 7.845 Å, c = 11.576 Å and β = 91.66° (Journal of the American Chemical Society, 2009; COD 4103780). The relaxed volume is 6.9% smaller. In the measured cell, the relaxed fractional coordinates put every atom but H within 0.14 Å of its measured place, and every H within 0.31 Å. A measured place of H is often rough, above all where it was found with X-rays, which hardly see H and put it too near the atom that it is bonded to."], "notes_on_the_results": {"notes": ["DFT reaches this structure both by itself and after a learned potential has taken the relaxation's first steps. No distortion of lower symmetry was looked for, except any that an order of spins or orbitals brings, so the crystal may be unstable against one.", "Its volume ends 7% smaller than in the measured structure from which it began. The calculation leaves out thermal and zero-point expansion.", "The strongest bonds, judged by their lengths, form separate C₁₅H₁₇O₂NF₂ groups, and the shortest contact between those is H–O at 1.86 Å. Between atoms other than H it is O–O at 2.81 Å.", "No moments survive from a start with parallel spins.", "The band gap is direct, at the zone-boundary point k = (0.5, 0, −0.5). Here k is in the reciprocal axes of the conventional cell."]}, "run_times": {"relaxation_and_ground_state": ["The learned potential PET-MAD, first guess at the structure, which DFT may not use (74 atoms): 49 s on 4 vCPUs (AMD EPYC).", "r²SCAN+rVV10 single point, 2 runs (74 atoms, 18 k-points, spin-polarised): 32 to 47 s each on 16 vCPUs (Intel Xeon).", "r²SCAN+rVV10 relaxation, 5 runs (74 atoms): from 24 s (12 k-points, 8 steps) to 90 s (18 k-points, 14 steps) on 16 vCPUs, summing to 3.1 min.", "r²SCAN+rVV10 single point with band energies, 3 runs (74 atoms, 18 k-points): from 15 s (bands at 28 k-points) to 67 s (bands at 70 k-points) on 16 vCPUs, summing to 1.8 min.", "Together these used 1.7 vCPU-hours."]}}